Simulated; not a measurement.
{"formula": "CsHgI2F", "space_group": "P2_1/m", "property": "relaxed structure and formation energy", "method": {"name": "r²SCAN+rVV10", "program": "dft"}, "notes": ["The values with spin–orbit coupling rest on a further run, with no atom moved. All the others leave it out.", "The hull is built from a list of measured and predicted phases of these elements, in the same method. Most of those were relaxed by a learned potential and then loosely by DFT, which in a few left the potential's cell as it was.", "A label such as I1 counts that element's sites, in the structure's order.", "The formation energy is relative to bcc Cs, solid Hg, solid I₂ and F₂ molecules.", "Our list of phases has no other structure of this formula, so none was compared.", "The gap of a halide in r²SCAN+rVV10 is typically 25 to 35% too narrow, by our tests.", "With spin–orbit coupling a gap in r²SCAN+rVV10 is usually too narrow, so it needn't be nearer the real one than the gap without."], "values": {"formation_energy_eV_per_atom": -1.374, "energy_above_hull_meV_per_atom": 19, "cohesive_energy_eV_per_atom": 2.44, "band_gap_eV": 2.52, "gap_is_direct": false, "least_direct_gap_eV": 2.6, "density_g_per_cm3": 5.66, "volume_Å3_per_atom": 35.6, "magnetic_order": "none", "formation_energy_with_spin_orbit_eV_per_atom": -1.366, "band_gap_with_spin_orbit_eV": 2.29, "least_direct_gap_with_spin_orbit_eV": 2.37, "dimensions_of_bonding": 3, "is_polar": false, "nearest_neighbours_Å": {"Hg–F": 2.12, "Hg–I": 2.68, "Cs–F": 2.83}, "neighbours": {"Cs": "2 F at 2.83 Å (111° apart) and 7 I at 3.92 to 4.02 Å", "Hg": "1 F at 2.12 Å and 5 I (1 at 2.68, 2 at 3.04 and 2 at 3.58 Å)", "I1": "2 Hg at 3.04 Å (100° apart) and 4 Cs (3 at 3.92 and 1 at 3.97 Å)", "I2": "3 Hg (1 at 2.68 and 2 at 3.58 Å) and 3 Cs (2 at 3.99 and 1 at 4.02 Å)", "F": "1 Hg at 2.12 Å and 2 Cs at 2.83 Å"}, "lowest_mixture_of_other_formulas": [{"formula": "Cs2HgI2F2", "space_group": "P2_1/m", "share_of_atoms": 0.7, "formation_energy_eV_per_atom": -1.848, "structure_is_from": "our own calculations"}, {"formula": "HgI2", "space_group": "Cmc2_1", "share_of_atoms": 0.3, "formation_energy_eV_per_atom": -0.332, "structure_is_from": "the Materials Project"}], "energy_above_that_mixture_meV_per_atom": 19}, "structure": {"cell": {"a": 7.72, "b": 4.665, "c": 10.333, "beta": 106.91}, "sites": [["Cs", "2e", 0.1286, 0.25, 0.3034], ["Hg", "2e", 0.3737, 0.25, 0.8087], ["I", "2e", 0.6571, 0.25, 0.3857], ["I", "2e", 0.7211, 0.25, 0.9577], ["F", "2e", 0.0874, 0.25, 0.7636]], "relaxed_in": "r²SCAN+rVV10", "before_relaxation": {"source": "a calculated one from the Alexandria database", "space_group": "P2_1/m", "cell": {"a": 8.038, "b": 4.765, "c": 11.488, "beta": 108.82}, "sites": [["Cs", "2e", 0.1099, 0.25, 0.2882], ["Hg", "2e", 0.3808, 0.25, 0.7727], ["I", "2e", 0.6599, 0.25, 0.396], ["I", "2e", 0.7084, 0.25, 0.9358], ["F", "2e", 0.0998, 0.25, 0.7523]]}}, "notes_on_the_results": {"notes": ["DFT reaches this structure both by itself and after a learned potential has taken the relaxation's first steps. No distortion of lower symmetry was looked for, except any that an order of spins or orbitals brings, so the crystal may be unstable against one.", "Through its 5 I and 1 F, Hg shares edges with 4 Hg. That count leaves out Cs.", "The crystal's strongest bonds, judged by their lengths, formed layers before its relaxation, and now form a three-dimensional network. A bond that joins them, Cs–I, has shortened from 4.29 to 4.02 Å.", "No moments survive from a start with parallel spins.", "The band gap is indirect, from the zone-boundary point k = (0.5, 0, −0.5) to Γ. The least direct gap lies at Γ. Here k is in the reciprocal axes of the conventional cell."], "on_the_method": {"known_error": "On compounds with a large volume per atom in our tests, it missed measured formation enthalpies by 0.06 eV per atom and volumes by 1.7% on average. Its competing phases and elements may have used any of our builds. Put on one zero, their energies agreed within 0.13 meV per atom in nine of ten, but about one magnetic run in fifty ended in another state."}}, "run_times": {"relaxation_and_ground_state": ["The learned potential PET-MAD, first guess at the structure, which DFT may not use (10 atoms): 15 s on 4 vCPUs (AMD EPYC).", "r²SCAN+rVV10 single point, 3 runs (10 atoms): from 7 s (18 k-points) to 22 s (24 k-points, spin-polarised) on 4 vCPUs, summing to 51 s.", "r²SCAN+rVV10 relaxation, 2 runs (10 atoms): 10 s (96 k-points, 2 steps) and 22 s (24 k-points, 10 steps) on 16 vCPUs (Intel Xeon).", "r²SCAN+rVV10 relaxation, 2 runs (10 atoms, 18 k-points): 8 s (2 steps) and 36 s (8 steps) on 4 vCPUs.", "r²SCAN+rVV10 single point with band energies (10 atoms, 32 k-points, bands at 71 k-points): 19 s on 16 vCPUs (Intel Xeon).", "r²SCAN+rVV10 single point with band energies (10 atoms, 32 k-points, bands at 10 k-points): 20 s on 4 vCPUs (Intel Xeon).", "r²SCAN+rVV10+SOC single point with band energies, 2 runs (10 atoms, 18 k-points): 13 s (bands at 11 k-points) and 20 s (with a search for the band edges over many further k-points) on 16 vCPUs (Intel Xeon).", "Together these used 31 vCPU-minutes."]}}